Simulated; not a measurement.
{"formula": "C7H8KNO3", "space_group": "P2_1/c", "property": "spin–orbit splittings at the band edges", "method": {"name": "r²SCAN with spin–orbit coupling", "program": "dft", "known_error": "In our tests on 11 semiconductors with no atom heavier than tellurium, r²SCAN's split-off energies were typically 5% under the measured ones (in Carrier and Wei, arXiv:cond-mat/0403409), while its gaps are usually too narrow, and its spin splittings have had only one test against measurement (Sakano et al., arXiv:1205.3005)."}, "notes": ["The bands, and so the gap, were made self-consistent with spin–orbit coupling, with no atom moved.", "The crystal has an inversion, which with time reversal keeps every level twofold, so no band's spins are split.", "Coordinates of k are in the reciprocal axes of the conventional cell.", "The remaining notes are on the crystal's structure and ground state.", "The gap in r²SCAN+rVV10 is typically 20 to 30% too narrow, by our tests."], "values": {"r²SCAN_gap_without_the_coupling_eV": 3.44, "r²SCAN_gap_with_the_coupling_eV": 3.44, "valence_top_at": "zone-boundary point k = (0, 0.5, 0)", "conduction_bottom_at": "zone-boundary point k = (0.5, 0, 0)", "valence_spin_splitting_meV": 0, "valence_spin_splitting_coefficient_α_eV_Å": 0, "conduction_spin_splitting_meV": 0, "conduction_spin_splitting_coefficient_α_eV_Å": 0}, "structure": {"cell": {"a": 14.582, "b": 7.457, "c": 7.298, "beta": 96.78}, "sites": [["K", "4e", 0.0197, 0.2449, 0.0711], ["C", "4e", 0.1516, 0.5852, 0.7824], ["C", "4e", 0.2523, 0.5511, 0.7727], ["C", "4e", 0.2957, 0.6479, 0.6437], ["C", "4e", 0.3046, 0.075, 0.3857], ["C", "4e", 0.3877, 0.6225, 0.62], ["C", "4e", 0.3984, 0.0981, 0.3632], ["C", "4e", 0.4393, 0.4984, 0.7323], ["O", "4e", 0.1053, 0.0276, 0.3618], ["O", "4e", 0.1173, 0.7265, 0.7062], ["O", "4e", 0.1285, 0.0643, 0.8316], ["N", "4e", 0.2665, 0.1799, 0.513], ["H", "4e", 0.1402, 0.5588, 0.2926], ["H", "4e", 0.1864, 0.1143, 0.8899], ["H", "4e", 0.2075, 0.1305, 0.554], ["H", "4e", 0.2541, 0.7442, 0.5598], ["H", "4e", 0.312, 0.2307, 0.6152], ["H", "4e", 0.418, 0.699, 0.5161], ["H", "4e", 0.4385, 0.1935, 0.4519], ["H", "4e", 0.4881, 0.5231, 0.2807]], "relaxed_in": "r²SCAN+rVV10", "starting_structure": "a measured one from the Crystallography Open Database"}, "ground_state": {"method": "r²SCAN+rVV10", "program": "dft", "energy_above_hull_meV_per_atom": 109, "magnetic_order": "none"}, "notes_on_the_results": {"notes": ["Without the coupling, neither edge is a threefold level that lies clear of the other bands, so no split-off energy is given."]}, "run_times": {"this_property": ["r²SCAN single point, 2 runs (80 atoms): 9 s (18 k-points) and 17 s (48 k-points) on 16 vCPUs (AMD EPYC).", "r²SCAN single point with band energies, 2 runs (80 atoms, 18 k-points): 24 s (bands at 44 k-points) and 41 s (bands at 60 k-points) on 16 vCPUs (AMD EPYC).", "r²SCAN+SOC single point with band energies (80 atoms, 18 k-points, with a search for the band edges over many further k-points): 41 s on 16 vCPUs (AMD EPYC).", "Together these used 35 vCPU-minutes."]}}